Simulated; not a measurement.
{"formula": "CaEuCl4", "space_group": "Cmmm", "property": "effective masses", "method": {"name": "r²SCAN+rVV10 without spin–orbit coupling or phonons, as the bare bands' conductivity masses, averaged over each edge's carriers at 300 K", "program": "The DFT code and BoltzTraP2 26.3.1", "known_error": "We have no test on magnets or on bands as narrow as its holes', whose masses depend strongly on the functional, and whose real carriers often hop as small polarons."}, "notes": ["A carrier's mass is the harmonic mean over directions.", "The distance to the next band is the least at one k-point, among the states within 0.1 eV of the edge.", "A density-of-states mass is that of one band with both spins which would hold as many carriers.", "Spin–orbit coupling on its heavy atoms can change the masses markedly.", "The moments are held in their order, which a real crystal may have lost at 300 K. Another order, even of nearly the same energy, can halve or double a heavy mass.", "Values are capped at 50 mₑ. A heavier mass is only rough, and the interpolation's noise can make it far too light.", "r²SCAN+rVV10 puts europium's filled 4f states too high, so the holes here may be theirs where a real crystal's aren't.", "The remaining notes are on the crystal's structure and ground state.", "r²SCAN can make the volume of a compound of divalent Eu 5% too small.", "r²SCAN puts europium's filled 4f states too high, so the real gap may be much wider than r²SCAN's.", "r²SCAN+rVV10 can choose the wrong magnetic order, or give one to a crystal that really has none."], "caution": "Some of these results are doubtful; see the notes after them.", "structure": {"cell": {"a": 9.203, "b": 9.205, "c": 4.252}, "sites": [["Ca", "2a", 0, 0, 0], ["Eu", "2c", 0.5, 0, 0.5], ["Cl", "4g", 0.2951, 0, 0], ["Cl", "4j", 0, 0.1901, 0.5]], "relaxed_in": "r²SCAN+rVV10", "starting_structure": "a calculated one from the Open Quantum Materials Database"}, "values": {"electron_mass_mₑ": 0.83, "electron_masses_by_direction_mₑ": {"along c": 0.5, "along a": 0.79, "along b": 2.7}, "electron_density_of_states_mass_mₑ": 0.61, "effective_density_of_conduction_states_at_300_K_per_cm3": 1.2e+19, "conduction_bottom_at": "Γ", "distance_to_the_next_conduction_band_of_its_spin_eV": 0.28, "distance_to_the_conduction_bottom_of_the_other_spin_eV": 0.33, "hole_mass_mₑ": 34, "hole_masses_by_direction_mₑ": {"along c": 12, "along b": "over 50", "along a": "over 50"}, "hole_density_of_states_mass_mₑ": 21, "effective_density_of_valence_states_at_300_K_per_cm3": 2.3e+21, "valence_top_at": "Γ", "distance_to_the_next_valence_band_of_its_spin_eV": 0.0, "distance_to_the_valence_top_of_the_other_spin_eV": "over 3"}, "ground_state": {"method": "r²SCAN+rVV10", "program": "dft", "energy_above_hull_meV_per_atom": 58, "magnetic_order": "ferromagnetic", "kind_of_order_is_decided_in_this_method": false}, "notes_on_the_results": {"notes": ["Holes, whose edge lies at Γ: 12.3 mₑ along c, 190 along b and 360 along a, with a harmonic mean of 33.7. Their density-of-states mass, that of one band with both spins which would hold as many carriers as all their valleys do, is 20.6 mₑ. At the edge's own wavevector, the next band of its spin lies 0.02 eV lower. Among the states within 0.1 eV of the edge, that vertical distance falls to zero. The other spin's edge lies about 4.30 eV lower.", "The gap of these bands, 1.34 eV, is well under HSE06's, 3.58, so their edges may be other states than the real ones, or have other shapes.", "The remaining notes are on the crystal's structure and ground state.", "The magnetic order is undecided, since the lowest states are too close to rank with confidence.", "The gap depends on the order: in r²SCAN+rVV10 and on the same k-points, another state, with opposed spins and no net moment, has a gap that is 0.08 eV wider."]}, "run_times": {"this_property": ["r²SCAN+rVV10 single point with band energies, 5 runs (6 atoms, 256 k-points, spin-polarised): from 17 s (bands at 254 k-points) to 21 s (bands at 320 k-points) on 16 vCPUs, summing to 93 s.", "BoltzTraP2, band interpolation and Boltzmann transport (6 atoms, 10 bands, 431 irreducible k-points): 7 s on 4 vCPUs (Intel Xeon).", "Together these used 25 vCPU-minutes."]}}